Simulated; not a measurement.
{"material": "amorphous SiO₂/largely crystalline HfO₂ with an oxide layer of 75% Ga and 25% La", "family": "dipole layers between amorphous silica and largely crystalline hafnia", "design": {"dopant": "Ga", "codopant": "La", "share": 25}, "added_cations_1e14_per_cm2": {"Ga": 5.44, "La": 1.81}, "method": "Learned potentials made this structure. NEP89 quenched the two films, and PET-MAD relaxed them, and then, with every mass set to 25 u, melted the middle of the stack at 5000 K, held it at 3200 K for 4.5 ps, cooled it to 1400 K in 9 ps and then to 100 K, and relaxed it. r²SCAN at 500 eV (PAW, Γ point, dipole correction) then relaxed it for up to 12 steps, towards 0.12 eV/Å. Atoms tagged 0 stayed where the potentials put them, and those tagged 2 moved as one body. The undoped stacks' and crystalline oxides' values were calculated beforehand in the DFT code, with the same PAW files. A threshold shift is the vacuum step of a blank, which is the same stack with a layer of HfO₂, less this stack's.", "check_against_measurements": "This method missed its check: for six elements, differences between mean shifts were 0.32 V off, where 0.25 was allowed and predicting no change gives 0.44. That supports a large change's direction, and not its size. The other quantities are unchecked. No measured shift was compared for Ga.", "limits": "There is no silicon channel, gate metal or fixed charge, and the layer was put at the interface by hand. The potentials have no explicit long-range electrostatics. PET-MAD's energies favour large dipoles more than r²SCAN's do, so it probably exaggerates differences between layers. The slab's free faces can set its gap. The melt's height is fixed by an assumed volume for each oxide, which the added thickness mostly repeats.", "note": "This is one small glass. Its step scatters from glass to glass by 0.6 to 1.2 V, depending on the layer, so only the mean of many is a prediction. A state's shares are as the DFT code divides it among the atoms, and another division would give other shares.", "zero_of_the_shifts": "The blank only adds HfO₂ to HfO₂, which should shift nothing, yet its vacuum step lies 0.26 ± 0.05 V from that of the stack with no layer, for an unknown cause. So the zero of these shifts is unsure by about that much, and those from the blank were mostly more negative than the measured ones. This layer's mean shift is negative from the blank and positive from the stack with no layer, so the calculation doesn't show which way it moves a threshold.", "threshold_shift_of_all_cells_V": {"mean": -0.151, "standard_error": 0.07, "cells": 128, "mean_from_the_stack_with_no_layer": 0.114}, "r2SCAN": {"vacuum_step_hafnia_less_silica_eV": -1.586, "slab_gap_eV": 4.198, "highest_filled_state_shares": {"O": 0.94, "Si": 0.0, "Hf": 0.05, "Ga": 0.0, "La": 0.01}, "lowest_empty_state_shares": {"O": 0.47, "Si": 0.01, "Hf": 0.44, "Ga": 0.07, "La": 0.01}, "threshold_shift_V": -0.32, "largest_force_left_eV_per_angstrom": 0.167, "dopants": {"Ga": {"effective_coordination_number": 4.17, "oxygen_bond_angstrom": 1.864, "share_of_its_oxygens_on_Si": 0.61, "share_of_its_oxygens_on_Hf": 0.28}, "La": {"effective_coordination_number": 4.08, "oxygen_bond_angstrom": 2.335, "share_of_its_oxygens_on_Si": 0.56, "share_of_its_oxygens_on_Hf": 0.44}}, "Si_O_Si_bridges": 37, "oxygens_on_one_Si": 22, "O_O_bonds": 0}, "structure_from_the_learned_potentials": {"cell_angstrom": [10.5, 10.5, 29.0], "elements": "O O O O O Si O Si O O O O Si O Si O Si O Si O O O O Si O Si Si Si O Si O O O Si O Si Si O Si Si O O Si O O Si O Si O O O O O O O Si Si O O O O Si O O O O O O Si O O Si O Hf O O O O Hf Hf O O Hf O O Hf O O Hf O Hf O O O O O Hf O Hf O O O O O O O Hf O O O Hf Hf Hf O O Hf O Hf Hf O O O Hf Hf Hf O O O O O O Hf Hf Hf O O Hf O O O O O O Hf Ga O Ga O O Ga Ga O O La La Ga O O O O O O Ga O", "tags": "00010111010101100110000000010110111000000010110111001100010111111011110112222121121122112121222212112222122121122112121222111122211211121111121211111111111111111111", "positions_angstrom": [[1.98, 3.914, 7.958], [7.871, 2.614, 8.076], [5.545, 5.747, 6.58], [4.632, 7.764, 10.087], [4.013, 0.08, 6.0], [5.402, 1.522, 14.834], [5.884, 5.112, 10.284], [2.037, 5.628, 10.926], [9.98, 6.447, 5.198], [9.392, 0.278, 12.576], [4.756, 4.007, 8.348], [3.528, 10.15, 14.364], [0.583, 4.335, 8.688], [6.717, 9.242, 10.324], [3.301, 8.214, 10.898], [0.914, 9.46, 8.938], [7.845, 2.907, 6.461], [0.644, 6.052, 14.994], [1.944, 0.028, 9.551], [8.814, 4.104, 5.94], [8.344, 1.584, 5.626], [6.611, 7.559, 8.257], [1.002, 4.284, 5.545], [5.262, 9.753, 6.616], [1.362, 9.98, 6.424], [8.335, 0.04, 6.148], [10.143, 5.045, 6.039], [9.829, 0.192, 11.009], [5.351, 8.254, 5.993], [2.126, 6.295, 19.025], [5.65, 8.027, 15.952], [2.798, 0.661, 8.252], [1.652, 5.692, 12.512], [8.032, 6.185, 13.378], [1.753, 5.004, 19.944], [9.176, 7.733, 5.837], [5.084, 4.227, 6.778], [10.095, 8.07, 7.134], [2.203, 3.553, 6.37], [0.196, 9.522, 7.489], [6.27, 3.27, 6.21], [4.989, 9.603, 8.203], [10.426, 2.792, 16.412], [9.394, 0.018, 7.403], [8.751, 1.265, 10.259], [4.694, 4.072, 9.964], [2.123, 1.965, 6.065], [0.491, 6.39, 13.425], [7.762, 5.798, 14.938], [4.99, 2.601, 10.543], [6.756, 10.362, 6.487], [8.835, 9.25, 5.219], [3.388, 8.167, 12.482], [7.804, 7.726, 12.869], [10.26, 2.956, 8.861], [2.582, 0.539, 6.652], [6.294, 7.138, 6.71], [3.032, 9.782, 10.475], [7.734, 7.048, 6.029], [9.038, 4.995, 19.298], [8.135, 3.736, 10.425], [7.378, 5.143, 10.852], [8.164, 6.435, 10.338], [2.188, 7.151, 10.387], [0.849, 0.75, 10.585], [10.331, 5.324, 7.641], [3.333, 4.718, 10.6], [0.782, 4.988, 10.127], [8.782, 2.668, 9.404], [3.839, 2.11, 15.04], [3.7, 4.014, 5.962], [5.742, 8.541, 9.223], [7.579, 2.865, 17.898], [1.956, 7.417, 22.274], [5.454, 0.734, 23.802], [0.206, 1.047, 21.975], [5.453, 3.541, 23.739], [3.348, 2.913, 17.957], [8.957, 2.166, 22.269], [7.159, 9.282, 16.27], [7.479, 10.404, 17.883], [1.954, 0.734, 23.797], [3.884, 3.871, 19.704], [5.678, 0.204, 15.819], [5.458, 8.794, 23.748], [5.457, 7.418, 22.278], [0.534, 8.053, 13.268], [8.756, 9.071, 15.199], [3.707, 10.082, 23.373], [1.942, 7.608, 19.977], [0.208, 10.084, 23.371], [10.267, 8.426, 17.912], [3.706, 1.048, 21.981], [8.956, 5.981, 23.799], [5.451, 5.98, 23.801], [7.21, 8.826, 21.796], [1.985, 1.276, 18.502], [0.206, 6.3, 21.979], [4.049, 9.209, 16.105], [6.82, 5.319, 17.465], [1.954, 5.98, 23.795], [3.706, 6.301, 21.979], [1.952, 3.541, 23.734], [7.205, 6.302, 21.986], [9.54, 4.108, 16.115], [3.699, 3.57, 21.784], [0.203, 4.83, 23.364], [2.793, 0.266, 16.902], [0.206, 8.821, 21.793], [6.276, 2.806, 15.306], [8.835, 1.237, 18.356], [3.702, 4.831, 23.365], [5.455, 2.166, 22.272], [8.962, 2.501, 20.104], [5.624, 5.096, 19.672], [7.207, 10.084, 23.377], [5.457, 2.649, 20.103], [1.955, 2.166, 22.266], [7.307, 9.127, 19.686], [1.959, 8.792, 23.743], [8.954, 3.542, 23.738], [0.201, 3.572, 21.781], [0.075, 3.868, 19.773], [5.5, 6.681, 18.271], [0.074, 9.194, 19.646], [8.876, 10.352, 19.981], [7.204, 3.575, 21.786], [7.206, 1.051, 21.988], [8.958, 8.793, 23.751], [1.407, 2.58, 15.693], [1.282, 6.225, 17.648], [7.204, 4.831, 23.37], [7.203, 3.861, 19.595], [3.973, 9.198, 19.782], [8.966, 7.806, 20.172], [8.961, 0.735, 23.798], [7.496, 4.086, 16.093], [2.011, 2.47, 20.165], [3.624, 5.799, 18.632], [2.661, 7.946, 15.389], [2.245, 10.212, 19.702], [3.714, 8.824, 21.792], [0.204, 0.457, 18.482], [8.957, 7.42, 22.279], [2.151, 6.286, 15.957], [7.217, 7.927, 17.967], [9.896, 9.575, 13.885], [7.196, 5.114, 12.475], [5.526, 7.656, 20.087], [2.292, 0.874, 15.146], [3.182, 3.416, 16.182], [5.559, 10.241, 19.786], [5.799, 1.132, 13.344], [9.32, 6.605, 17.364], [6.317, 1.046, 11.272], [2.264, 8.871, 13.731], [3.495, 5.11, 15.853], [4.053, 8.3, 17.99], [9.462, 1.52, 16.366], [0.416, 2.934, 18.008], [1.044, 10.312, 14.304], [9.48, 9.186, 10.585], [8.118, 8.096, 11.067], [9.575, 5.828, 12.965]]}, "structure_after_r2SCAN": {"cell_angstrom": [10.5, 10.5, 29.0], "elements": "O O O O O Si O Si O O O O Si O Si O Si O Si O O O O Si O Si Si Si O Si O O O Si O Si Si O Si Si O O Si O O Si O Si O O O O O O O Si Si O O O O Si O O O O O O Si O O Si O Hf O O O O Hf Hf O O Hf O O Hf O O Hf O Hf O O O O O Hf O Hf O O O O O O O Hf O O O Hf Hf Hf O O Hf O Hf Hf O O O Hf Hf Hf O O O O O O Hf Hf Hf O O Hf O O O O O O Hf Ga O Ga O O Ga Ga O O La La Ga O O O O O O Ga O", "tags": "00010111010101100110000000010110111000000010110111001100010111111011110112222121121122112121222212112222122121122112121222111122211211121111121211111111111111111111", "positions_angstrom": [[1.98, 3.914, 7.958], [7.871, 2.614, 8.076], [5.545, 5.747, 6.58], [4.609, 7.727, 9.934], [4.013, 0.08, 6.0], [6.395, 1.938, 14.714], [5.973, 5.142, 10.4], [2.093, 5.696, 10.901], [9.98, 6.447, 5.198], [9.95, 0.65, 12.676], [4.756, 4.007, 8.348], [4.422, 10.452, 14.062], [0.583, 4.335, 8.688], [6.693, 9.285, 10.287], [3.386, 8.25, 10.84], [0.914, 9.46, 8.938], [7.845, 2.907, 6.461], [1.261, 6.666, 14.978], [1.944, 0.046, 9.528], [8.814, 4.104, 5.94], [8.344, 1.584, 5.626], [6.611, 7.559, 8.257], [1.002, 4.284, 5.545], [5.262, 9.753, 6.616], [1.362, 9.98, 6.424], [8.335, 0.04, 6.148], [10.143, 5.045, 6.039], [9.931, 0.44, 11.075], [5.351, 8.254, 5.993], [3.264, 6.798, 18.817], [6.606, 8.368, 15.916], [2.798, 0.661, 8.252], [1.842, 5.826, 12.51], [8.322, 6.518, 13.351], [2.984, 5.524, 19.792], [9.176, 7.733, 5.837], [5.084, 4.227, 6.778], [10.095, 8.07, 7.134], [2.203, 3.553, 6.37], [0.196, 9.522, 7.489], [6.27, 3.27, 6.21], [4.989, 9.603, 8.203], [11.451, 3.24, 16.186], [9.394, 0.018, 7.403], [8.732, 1.426, 10.382], [4.766, 4.152, 9.97], [2.123, 1.965, 6.065], [0.925, 6.851, 13.395], [8.237, 6.101, 14.91], [4.98, 2.675, 10.577], [6.756, 10.362, 6.487], [8.835, 9.25, 5.219], [3.848, 8.247, 12.365], [7.781, 7.97, 12.868], [10.26, 2.956, 8.861], [2.582, 0.539, 6.652], [6.294, 7.138, 6.71], [3.037, 9.824, 10.486], [7.734, 7.048, 6.029], [10.226, 5.547, 19.136], [8.271, 3.971, 10.312], [7.509, 5.309, 10.86], [8.185, 6.651, 10.306], [2.188, 7.247, 10.427], [0.907, 0.907, 10.458], [10.331, 5.324, 7.641], [3.404, 4.829, 10.554], [0.842, 5.021, 10.118], [8.774, 2.755, 9.413], [4.819, 2.481, 14.804], [3.7, 4.014, 5.962], [5.754, 8.542, 9.188], [8.661, 3.329, 17.818], [3.15, 7.995, 22.069], [6.647, 1.312, 23.597], [1.399, 1.625, 21.77], [6.646, 4.119, 23.534], [4.468, 3.432, 17.682], [10.15, 2.745, 22.064], [8.097, 9.707, 16.143], [8.606, 10.883, 17.674], [3.147, 1.312, 23.592], [5.014, 4.389, 19.477], [6.588, 0.553, 15.624], [6.651, 9.372, 23.543], [6.651, 7.996, 22.073], [1.2, 8.472, 13.138], [9.688, 9.297, 15.146], [4.9, 10.66, 23.168], [3.112, 8.129, 19.754], [1.401, 10.662, 23.166], [11.53, 8.941, 17.731], [4.899, 1.626, 21.776], [10.15, 6.56, 23.594], [6.645, 6.558, 23.596], [8.404, 9.404, 21.591], [3.12, 1.803, 18.256], [1.399, 6.878, 21.774], [4.984, 9.568, 15.896], [7.992, 5.751, 17.518], [3.148, 6.558, 23.59], [4.899, 6.879, 21.774], [3.146, 4.119, 23.529], [8.399, 6.88, 21.781], [10.503, 4.506, 15.844], [4.893, 4.148, 21.579], [1.397, 5.408, 23.159], [3.808, 0.691, 16.646], [1.399, 9.399, 21.588], [7.23, 3.155, 15.347], [9.934, 1.744, 18.215], [4.896, 5.409, 23.16], [6.648, 2.744, 22.067], [10.169, 3.059, 19.92], [6.673, 5.675, 19.572], [8.401, 10.662, 23.172], [6.614, 3.217, 19.897], [3.148, 2.744, 22.061], [8.469, 9.663, 19.496], [3.153, 9.37, 23.538], [10.148, 4.12, 23.533], [1.394, 4.15, 21.576], [1.254, 4.403, 19.545], [6.605, 7.222, 18.098], [1.269, 9.75, 19.439], [10.026, 10.888, 19.801], [8.398, 4.153, 21.581], [8.4, 1.63, 21.783], [10.151, 9.371, 23.546], [2.405, 2.972, 15.439], [2.297, 6.6, 17.526], [8.398, 5.41, 23.165], [8.328, 4.498, 19.406], [5.166, 9.807, 19.607], [10.146, 8.356, 19.959], [10.154, 1.313, 23.594], [8.486, 4.461, 16.038], [3.192, 3.004, 19.93], [4.733, 6.328, 18.282], [3.51, 8.34, 15.29], [3.424, 10.781, 19.486], [4.908, 9.402, 21.587], [1.34, 1.02, 18.326], [10.151, 7.998, 22.074], [2.936, 6.666, 15.736], [8.326, 8.422, 17.801], [10.733, 10.012, 13.839], [7.625, 5.313, 12.487], [6.678, 8.233, 19.893], [3.265, 1.258, 14.894], [4.167, 3.833, 15.896], [6.763, 10.826, 19.624], [6.818, 1.598, 13.226], [10.395, 7.181, 17.204], [6.153, 0.991, 11.269], [3.009, 9.205, 13.645], [4.222, 5.5, 15.383], [5.147, 8.898, 17.844], [10.507, 1.951, 16.219], [1.519, 3.48, 17.746], [1.913, 10.706, 14.185], [9.482, 9.441, 10.76], [8.145, 8.285, 11.082], [9.92, 6.508, 13.01]]}, "run_times": ["melt and quench of 2 cells with the learned potential PET-MAD, 64 runs (164 atoms): 2,254 to 5,695 s each on 4 vCPUs (AMD EPYC, Intel Xeon).", "r²SCAN relaxation, 128 runs (164 atoms): 129 to 1,368 s each on 16 vCPUs (AMD EPYC, Intel Xeon).", "HSE06 single point, 4 runs (164 atoms): 398 to 776 s each on 16 vCPUs (AMD EPYC)."]}